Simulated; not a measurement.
{"formula": "PdPt3Cu2", "space_group": "P-3m1", "property": "surface energy and work function", "of": {"face": "(1 0 -1 0)", "termination": "PtCu, with PdPt at 0.79 Å beneath it as cut"}, "method": {"name": "r²SCAN on a slab", "program": "dft", "known_error": "In our r²SCAN tests on four faces of Fe and Ni, work functions were 0.25 to 1.0 eV too low, and Fe's mean surface energy matched measurement; other magnets' are untested."}, "notes": ["The slab was started in the crystal's magnetic order, and no other was tried at the face.", "The surface stress is rough: in our test on one face of a metal, it went from 0.8 to 1.9 N/m with the mesh and the thickness.", "The moments are sizes, for each element's outermost atoms, however deep those lie. Each is within a sphere whose radius is about 0.4 of its atom's shortest bond, so a change in that bond at the face changes the value by that alone.", "The slab is bare and stoichiometric. A learned potential (PET-OMat) chose its cut and starting positions, from which r²SCAN relaxed it. A reconstruction may have been missed, and no other thickness was tried.", "The values leave out spin–orbit coupling."], "caution": "The crystal's structure or ground state is in some doubt; see the notes after the results.", "values": {"surface_energy_J_per_m2": 1.97, "work_function_eV": 5.17, "tensile_surface_stress_averaged_over_directions_N_per_m": 1.6, "outer_atoms_move_out_from_slab_middle_A": {"Pt": -0.17, "Cu": -0.35}, "moment_within_spheres_of_topmost_atoms_μB": {"Pd": 0.17}, "their_moment_within_spheres_in_the_crystal_μB": {"Pd": 0.34}}, "structure": {"cell": {"a": 2.727, "c": 13.155}, "sites": [["Pd", "1a", 0, 0, 0], ["Pt", "1b", 0, 0, 0.5], ["Pt", "2d", "1/3", "2/3", 0.1785], ["Cu", "2d", "1/3", "2/3", 0.6614]], "relaxed_in": "r²SCAN", "starting_structure": "a calculated one from the Open Quantum Materials Database", "slab": {"atoms": 30, "thickness_A": 11.8, "surface_cell": {"a": 2.73, "b": 13.16, "gamma": 90.0}}}, "ground_state": {"method": "r²SCAN", "program": "dft", "energy_above_hull_meV_per_atom": 7, "magnetic_order": "ferromagnetic", "kind_of_order_is_decided_in_this_method": false}, "notes_on_the_results": {"notes": ["The cut breaks 16.7 Pt–Cu (2.63 to 2.64 Å), 16.7 Pt–Pt (2.73 Å), 11.1 Cu–Cu (2.73 Å), 5.6 Pd–Pd (2.73 Å) and 5.6 Pd–Pt (2.83 Å) bonds per nm², for the two new faces together.", "Another cut of this face gives 1.94 J/m².", "The remaining notes are on the crystal's structure and ground state.", "The magnetic order is undecided, since the lowest states are too close to rank with confidence. DFT often gives a metal weak moments that the real one lacks, so this one's may not be real."]}, "run_times": {"this_property": ["The learned potential PET-OMat, first guess at the structure, which DFT may not use (6 atoms): 7 s on 4 vCPUs (AMD EPYC).", "The learned potential PET-OMat, screening and relaxations of candidate slabs, 3 runs (at most 96 atoms): from 33 s (1 face) to 3.0 min (14 faces) on 16 vCPUs, summing to 4.2 min.", "r²SCAN relaxation in a fixed cell, 7 runs (spin-polarised, cell with vacuum): from 10 s (6 atoms, 196 k-points, 3 steps) to 6.9 min (60 atoms, 28 k-points, 4 steps) on 16 vCPUs, summing to 18 min.", "r²SCAN single point, 3 runs (6 atoms): from 16 s (2,000 k-points) to 52 s (400 k-points, spin-polarised, cell with vacuum) on 4 vCPUs, summing to 98 s.", "r²SCAN single point, 8 runs (spin-polarised): from 19 s (6 atoms, 2,000 k-points) to 8.9 min (60 atoms, 60 k-points, cell with vacuum) on 16 vCPUs, summing to 25 min.", "Together these used 13 vCPU-hours.", "These runs were for 5 cuts of its faces together."]}}